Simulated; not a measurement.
{"property": "core-level binding energies and their shifts (XPS)", "surface": "bare β-Si₃N₄(0001)", "species": "What this step leaves on the surface.", "step": "Dissociative adsorption, on bare β-Si₃N₄(0001): AlMe₂(OiPr) monomer dissociates at its bond to Me", "equation": "AlMe₂(OiPr) → AlMe(OiPr)* + Me*", "notation": "A star marks what is bound to the surface. Me is methyl and OiPr is isopropoxo. AlMe₂(OiPr) arrives as a monomer. Such compounds can form dimers or chains, and the energies leave out what it takes to part those.", "molecules": ["AlMe₂(OiPr), isopropoxodimethylaluminium (DMAI)"], "structure_from": "r²SCAN+rVV10 in our DFT code relaxed it, after a search with a learned potential. In that functional the step's energy is -6.75 eV, where a negative one is downhill. That doesn't show that the step occurs, and the product may have lower forms.", "series": ["Core levels after a step on several surfaces: AlMe₂(OiPr) monomer dissociates at its bond to Me, changing the surface", "Core levels after a step on bare β-Si₃N₄(0001): a precursor of Al dissociates at its bond to Me, changing the rest of the precursor"], "slab": "The slab was cut from the bulk crystal, with five atomic planes. Its lowest layers are held at the bulk's places, and their cut bonds are capped with H. Its top was annealed with the learned potential PET-MAD-S 1.6, and r²SCAN+rVV10 then chose among several forms. Here its cell has 45 Si, 60 N, 31 H, Al, 5 C and O in all, on 1.50 nm², which makes 0.67 of the added species per nm². This is the cleaved face, whose threefold Si and twofold N atoms have states in the gap. The crystal's own narrow channels run straight through the slab, to its held back. The clean face is metastable, as a rearranged form of a slab of 123 atoms lies about 1.5 eV lower in r²SCAN+rVV10.", "definition": "A binding energy is the energy that takes one electron out of that atom's core shell, with the other electrons relaxed and the nuclei held, as in the main line of an X-ray photoelectron spectrum (XPS). It counts from the clean face's vacuum level, with the substrate's own lines held where they are on the clean face, as spectra are aligned in practice. A measured spectrum counts from the sample's Fermi level, and so lies several eV lower, so it's the distances between the lines here, the substrate's included, that compare with one. A shift is this line less the other, so that a positive one is a higher binding energy. Its initial-state part is the change in the depth of the shell's Kohn–Sham level without a hole, and its final-state part is the rest, which is negative where the hole is better screened. Satellites, multiplets and vibrations are left out.", "method": "Plane-wave PAW DFT in VASP 6.6.1, in r²SCAN, HSE06 and PBEsol, all on that one structure, with a cutoff of 450 eV, real-space projectors, Gaussian smearing of 0.05 eV, the Γ point, and the Coulomb kernel cut off across the vacuum. The PAW files are Si_GW, N_GW, H, Al_GW, C and O. Each energy is the difference of two self-consistent total energies, with and without the hole (ΔSCF). The hole is spherical and has no spin, and the rest of the core is frozen. The runs have no spin. The electron leaves the slab. Our own classical correction turns the thin slab, with a hole in every cell, into a thick solid with one hole. It treats the hole as a charge in a layered dielectric (after Komsa and Pasquarello, Phys. Rev. Lett. 110, 095505, 2013), whose permittivity is the slab's own answer to a field in r²SCAN. With a hole the bands' fillings are held, with few or no empty bands, so VASP's warnings of too few bands and of their order are expected. The energy is minimised until a step gains under 3 meV, or for at most 16 steps (twice, if those still gain over 30), in PBEsol from the ground state's orbitals, and then in each other functional from the last one's. That aims at the state which grows out of the ground state, though where the hole pulls an empty level down, electrons can drift into it. Charges are Bader's, from critic2, and count the hole's own. They're only a rough guide to a shift, since a hole makes its atom's basin swell, and the border between two atoms of one element moves easily. So a species' gain of Bader electrons overstates what the hole draws from the slab, most of all where its atom is bonded to the surface. A bond here is a distance within about 0.4 Å of the sum of two covalent radii. For H that is 0.3 Å, so a line's fragment may be named without an H that bridges to the surface.", "scale": "The calculation gives only differences, so each functional is made to match one measured line of each element, which no shift depends on: Al 2p3/2 at 72.7 eV from the Fermi level in aluminium (as given by Preobrajenski et al., 2021), with HSE06 made to match r²SCAN on AlCl3 gas instead; O 1s at 539.9 eV in H2O gas (as given by Ozaki et al., 2016); C 1s at 290.84 eV in CH4 gas (as given by Wang and Chong, 2025); N 1s at 405.52 eV in NH3 gas (as given by Jana and Herbert, 2023); Si 2p3/2 at 107.1 eV in SiH4 gas (our estimate from the 107.3 eV that Ozaki et al., 2016 give for Si 2p, which we take for the doublet's centre). ", "known_errors": "Our lab check was on OH, water and small molecules on oxides, half of them on TiO₂. r²SCAN missed 14 measured shifts between two lines of one element in one sample by 0.30 eV on average, or 11% of their mean size (HSE06 by 0.31 eV and PBEsol by 0.29 eV), and by 1.1 at most, and had the right sign in 14 of the 14 of 0.2 eV or more. It missed 4 distances between lines of unlike elements by 0.34 eV on average, or 0.16% (HSE06 by 0.26 eV and PBEsol by 0.53 eV), and by 0.5 at most. That met our own marks. It had no case like this one, with such a species on this sort of substrate, so these values' errors may be larger. The scale of Al is set in a metallic crystal, and carries over to other materials less well. On such scales r²SCAN's binding energies of gases were off from measurements by -0.1 to +0.1 eV for Sn, -1.2 to -0.3 eV for Ti, -1.1 to -0.3 eV for Cr, +0.3 to +0.4 eV for Fe and +0.2 to +0.9 eV for Co (at most 0.3%), and no other element was tested. A distance between such a line and another element's has that error too, and shifts between like compounds should be surer. On the molecules by which we chose the PAW files, r²SCAN's shifts differed on average from those of all-electron PySCF, whose whole core relaxes, by 0.15 eV for Al (6%; 6 molecules; 0.09 eV in the final-state part alone), 0.03 eV for O (2%; 8 molecules; 0.05 eV in the final-state part alone), 0.05 eV for C (1%; 10 molecules; 0.03 eV in the final-state part alone), 0.04 eV for N (1%; 8 molecules; 0.02 eV in the final-state part alone) and 0.18 eV for Si (7%; 6 molecules; 0.11 eV in the final-state part alone). In tests on a few insulators and semiconductors, a line moved by 0.03 eV on average and 0.16 at most with the holes twice as far apart, at the same coverage (21 holes, in PBEsol); by 0.03 eV on average and 0.10 at most with a thicker slab (9 holes, in PBEsol); by 0.01 eV on average and 0.08 at most with a finer k-mesh (15 holes, in PBEsol); by 0.03 eV on average and 0.13 at most with a cutoff of 600 eV and exact projectors (9 holes, in r²SCAN). Between our thin slabs of one compound, the distance of the substrate's own lines from each other varies by up to about 0.4 eV (0.7 in SrTiO₃). No shift of a surface species from a free molecule was checked against measurements, and such a one also has the error of the face's vacuum level. The lines are for this coverage, and include the field of the species in the other cells. In three PBEsol tests outside metals, a quarter of the coverage moved a line by 0.14 to 0.37 eV, or 14 to 27% of the species' change to the vacuum level. A line also depends on its structure: bonds 0.02 Å shorter moved one molecule's Hf 4f by 0.22 eV.", "substrate": {"about": "Its own lines are of a hole on one atom near the clean slab's middle, which is only 3 Å under its outermost atoms, moved by their initial-state shifts to the mean of that element's atoms there.", "binding_energy_eV": {"Si 2p3/2": {"r²SCAN": 106.81, "HSE06": 106.81, "PBEsol": 106.73}, "N 1s": {"r²SCAN": 402.64, "HSE06": 402.66, "PBEsol": 402.81}}, "standard_deviation_of_those_atoms'_levels_in_r²SCAN_eV": {"Si": 0.15, "N": 0.25}, "electronic_permittivity_in_the_slab's_middle_in_r²SCAN": 4.3, "change_of_the_vacuum_level_from_the_clean_face's_in_r²SCAN_eV": -0.69}, "lines": [{"line": "Al 2p3/2", "atom": "Al1", "which_is": "Al in C4H10AlO, bonded to O and C, and to 3 N of the surface", "atoms_like_it_with_itself": 1, "bond_lengths_ang": {"O": [1.91], "C": [1.94], "surface N": [1.98, 2.21, 2.3]}, "height_over_the_clean_face's_outermost_heavy_atom_ang": 0.6, "binding_energy_eV": {"r²SCAN": 79.9, "HSE06": 79.85, "PBEsol": 79.72}, "shifts": [{"from": "free AlMe2(OiPr)'s Al bonded to O and 2 C", "eV": {"r²SCAN": 0.47, "HSE06": 0.42, "PBEsol": 0.35}, "initial-state_part_in_r²SCAN_eV": 2.03, "final-state_part_in_r²SCAN_eV": -1.56}], "in_r²SCAN": {"bader_charge_without_and_with_the_hole_e": [2.39, 2.5], "species'_gain_of_bader_electrons_with_the_hole": 0.5, "correction_for_the_hole's_images_already_included_eV": 2.03}}, {"line": "O 1s", "atom": "O2", "which_is": "O in C4H10AlO, bonded to C and Al, and to Si of the surface", "atoms_like_it_with_itself": 1, "bond_lengths_ang": {"C": [1.49], "Al": [1.91], "surface Si": [1.7]}, "height_over_the_clean_face's_outermost_heavy_atom_ang": 1.1, "binding_energy_eV": {"r²SCAN": 538.37, "HSE06": 538.33, "PBEsol": 538.45}, "shifts": [{"from": "free AlMe2(OiPr)'s O bonded to C and Al", "eV": {"r²SCAN": 1.57, "HSE06": 1.59, "PBEsol": 1.53}, "initial-state_part_in_r²SCAN_eV": 2.8, "final-state_part_in_r²SCAN_eV": -1.23}], "in_r²SCAN": {"bader_charge_without_and_with_the_hole_e": [-1.45, -0.86], "species'_gain_of_bader_electrons_with_the_hole": 0.18, "correction_for_the_hole's_images_already_included_eV": 2.12}}, {"line": "C 1s", "atom": "C3", "which_is": "C in CH3, bonded to 3 H, and to Si of the surface", "atoms_like_it_with_itself": 1, "bond_lengths_ang": {"H": [1.09, 1.09, 1.09], "surface Si": [1.84]}, "height_over_the_clean_face's_outermost_heavy_atom_ang": 1.5, "binding_energy_eV": {"r²SCAN": 288.98, "HSE06": 288.98, "PBEsol": 289.07}, "shifts": [{"from": "free AlMe2(OiPr)'s C bonded to 3 H and Al", "eV": {"r²SCAN": -0.6, "HSE06": -0.64, "PBEsol": -0.6}, "initial-state_part_in_r²SCAN_eV": 0.62, "final-state_part_in_r²SCAN_eV": -1.22}], "in_r²SCAN": {"bader_charge_without_and_with_the_hole_e": [-0.79, -1.44], "species'_gain_of_bader_electrons_with_the_hole": 0.24, "correction_for_the_hole's_images_already_included_eV": 2.1}}, {"line": "C 1s", "atom": "C4", "which_is": "C in C4H10AlO, bonded to 3 H and Al", "atoms_like_it_with_itself": 1, "bond_lengths_ang": {"H": [1.09, 1.09, 1.09], "Al": [1.94]}, "height_over_the_clean_face's_outermost_heavy_atom_ang": 2.1, "binding_energy_eV": {"r²SCAN": 288.88, "HSE06": 288.91, "PBEsol": 288.98}, "shifts": [{"from": "free AlMe2(OiPr)'s C bonded to 3 H and Al", "eV": {"r²SCAN": -0.7, "HSE06": -0.71, "PBEsol": -0.69}, "initial-state_part_in_r²SCAN_eV": 0.52, "final-state_part_in_r²SCAN_eV": -1.22}], "in_r²SCAN": {"bader_charge_without_and_with_the_hole_e": [-0.73, -1.38], "species'_gain_of_bader_electrons_with_the_hole": 0.14, "correction_for_the_hole's_images_already_included_eV": 2.22}}, {"line": "C 1s", "atom": "C5", "which_is": "C in C4H10AlO, bonded to H, O and 2 C", "atoms_like_it_with_itself": 1, "bond_lengths_ang": {"H": [1.09], "O": [1.49], "C": [1.51, 1.51]}, "height_over_the_clean_face's_outermost_heavy_atom_ang": 2.4, "binding_energy_eV": {"r²SCAN": 292.52, "HSE06": 292.59, "PBEsol": 292.52}, "shifts": [{"from": "free AlMe2(OiPr)'s C bonded to H, O and 2 C", "eV": {"r²SCAN": 0.63, "HSE06": 0.66, "PBEsol": 0.58}, "initial-state_part_in_r²SCAN_eV": 1.73, "final-state_part_in_r²SCAN_eV": -1.1}], "in_r²SCAN": {"bader_charge_without_and_with_the_hole_e": [0.39, -0.63], "species'_gain_of_bader_electrons_with_the_hole": 0.16, "correction_for_the_hole's_images_already_included_eV": 2.26}}, {"line": "C 1s", "atom": "C6", "which_is": "C in C4H10AlO, bonded to 3 H and C", "atoms_like_it_with_itself": 2, "bond_lengths_ang": {"H": [1.09, 1.09, 1.09], "C": [1.51]}, "height_over_the_clean_face's_outermost_heavy_atom_ang": 3.2, "binding_energy_eV": {"r²SCAN": 290.62, "HSE06": 290.62, "PBEsol": 290.62}, "shifts": [{"from": "free AlMe2(OiPr)'s C bonded to 3 H and C", "eV": {"r²SCAN": 0.32, "HSE06": 0.32, "PBEsol": 0.3}, "initial-state_part_in_r²SCAN_eV": 1.27, "final-state_part_in_r²SCAN_eV": -0.95}], "in_r²SCAN": {"bader_charge_without_and_with_the_hole_e": [0.09, -1.1], "species'_gain_of_bader_electrons_with_the_hole": 0.12, "range_of_the_like_atoms'_initial-state_shifts_from_this_one_eV": [0.0, 0.11], "correction_for_the_hole's_images_already_included_eV": 2.38}}, {"line": "N 1s", "atom": "N7", "which_is": "surface N bonded to 3 Si, and to Al of the species", "atoms_like_it_with_itself": 1, "bond_lengths_ang": {"Si": [1.74, 1.78, 1.78], "species Al": [2.3]}, "height_over_the_clean_face's_outermost_heavy_atom_ang": -1.5, "binding_energy_eV": {"r²SCAN": 402.88, "HSE06": 402.9, "PBEsol": 403.05}, "shifts": [{"from": "the substrate's own line", "eV": {"r²SCAN": 0.24, "HSE06": 0.24, "PBEsol": 0.24}, "initial-state_part_in_r²SCAN_eV": 0.33, "final-state_part_in_r²SCAN_eV": -0.09}], "in_r²SCAN": {"bader_charge_without_and_with_the_hole_e": [-2.33, -1.75], "correction_for_the_hole's_images_already_included_eV": 1.84}}, {"line": "Si 2p3/2", "atom": "Si8", "which_is": "surface Si bonded to 3 N, and to C of the species", "atoms_like_it_with_itself": 1, "bond_lengths_ang": {"N": [1.7, 1.79, 1.83], "species C": [1.84]}, "height_over_the_clean_face's_outermost_heavy_atom_ang": -0.1, "binding_energy_eV": {"r²SCAN": 106.61, "HSE06": 106.63, "PBEsol": 106.56}, "shifts": [{"from": "the substrate's own line", "eV": {"r²SCAN": -0.2, "HSE06": -0.18, "PBEsol": -0.16}, "initial-state_part_in_r²SCAN_eV": -0.28, "final-state_part_in_r²SCAN_eV": 0.08}], "in_r²SCAN": {"bader_charge_without_and_with_the_hole_e": [2.99, 2.65], "correction_for_the_hole's_images_already_included_eV": 1.94}}, {"line": "Si 2p3/2", "atom": "Si9", "which_is": "surface Si bonded to 3 N, and to O of the species", "atoms_like_it_with_itself": 1, "bond_lengths_ang": {"N": [1.62, 1.76, 1.82], "species O": [1.7]}, "height_over_the_clean_face's_outermost_heavy_atom_ang": -0.3, "binding_energy_eV": {"r²SCAN": 106.93, "HSE06": 106.95, "PBEsol": 106.84}, "shifts": [{"from": "the substrate's own line", "eV": {"r²SCAN": 0.12, "HSE06": 0.14, "PBEsol": 0.12}, "initial-state_part_in_r²SCAN_eV": 0.02, "final-state_part_in_r²SCAN_eV": 0.1}], "in_r²SCAN": {"bader_charge_without_and_with_the_hole_e": [3.07, 3.04], "correction_for_the_hole's_images_already_included_eV": 1.93}}, {"line": "N 1s", "atom": "N10", "which_is": "surface N bonded to 2 Si, and to Al of the species", "atoms_like_it_with_itself": 1, "bond_lengths_ang": {"Si": [1.68, 1.7], "species Al": [1.98]}, "height_over_the_clean_face's_outermost_heavy_atom_ang": -0.2, "binding_energy_eV": {"r²SCAN": 401.92, "HSE06": 401.94, "PBEsol": 402.13}, "shifts": [{"from": "the substrate's own line", "eV": {"r²SCAN": -0.72, "HSE06": -0.72, "PBEsol": -0.68}, "initial-state_part_in_r²SCAN_eV": -0.72, "final-state_part_in_r²SCAN_eV": 0.0}], "in_r²SCAN": {"bader_charge_without_and_with_the_hole_e": [-2.29, -1.7], "correction_for_the_hole's_images_already_included_eV": 1.93}}, {"line": "N 1s", "atom": "N11", "which_is": "surface N bonded to 2 Si, and to Al of the species", "atoms_like_it_with_itself": 1, "bond_lengths_ang": {"Si": [1.65, 1.72], "species Al": [2.21]}, "height_over_the_clean_face's_outermost_heavy_atom_ang": -0.2, "binding_energy_eV": {"r²SCAN": 402.77, "HSE06": 402.82, "PBEsol": 402.92}, "shifts": [{"from": "the substrate's own line", "eV": {"r²SCAN": 0.13, "HSE06": 0.16, "PBEsol": 0.11}, "initial-state_part_in_r²SCAN_eV": 0.37, "final-state_part_in_r²SCAN_eV": -0.24}], "in_r²SCAN": {"bader_charge_without_and_with_the_hole_e": [-2.22, -1.68], "correction_for_the_hole's_images_already_included_eV": 1.9}}], "agreement_of_the_functionals": {"shifts_whose_sign_they_agree_on": 11, "shifts_whose_sign_they_disagree_on": 0, "their_mean_span": "0.04 eV, or 8% of the shifts' mean size"}, "clean_face's_top_atoms'_binding_energies_in_r²SCAN_eV": ["N bonded to 3 Si, 0.0 Å deep: 404.16", "Si bonded to 3 N, 0.5 Å deep: 107.24", "N bonded to 2 Si, 0.2 Å deep: 401.74", "Si bonded to 4 N, 1.6 Å deep: 106.64", "N bonded to 3 Si, 1.7 Å deep: 402.12", "N bonded to 3 Si, 1.7 Å deep: 402.98"], "structure": {"about": "In Å, with z along the outward normal. The atoms with lines are numbered, and the rest of the species and the slab's nearest atoms follow.", "cell_ang": [[13.158, 0.0, 0.0], [-6.579, 11.395, 0.0], [0.0, 0.0, 22.0]], "atoms": ["Al1 0.00 0.00 0.00", "O2 1.67 0.79 0.49", "C3 -0.63 4.18 0.87", "C4 -1.03 -0.55 1.55", "C5 2.36 0.86 1.81", "C6 1.74 1.99 2.60", "N7 -0.72 -0.51 -2.13", "Si8 -1.07 3.33 -0.69", "Si9 2.70 1.05 -0.84", "N10 -0.51 1.72 -0.83", "N11 1.18 -1.70 -0.79", "H -0.80 0.07 2.43", "H -0.86 -1.59 1.83", "H -2.09 -0.45 1.35", "H -1.04 5.19 0.89", "H 0.45 4.26 1.02", "H -1.07 3.60 1.69", "C 2.30 -0.49 2.50", "H 2.85 -0.42 3.44", "H 2.77 -1.26 1.90", "H 1.28 -0.78 2.73", "H 3.40 1.11 1.58", "H 1.86 2.93 2.06", "H 0.68 1.81 2.78", "H 2.25 2.07 3.56", "N 3.62 2.38 -0.80", "Si 2.80 -1.84 -1.05", "Si -0.03 1.12 -2.32", "Si 0.29 -1.91 -2.25", "N 1.70 0.88 -2.28", "Si -2.48 -0.70 -2.21", "N -0.69 4.21 -2.20", "N 3.69 -0.46 -0.63", "N -2.89 3.23 -0.61", "N 1.27 5.77 -0.83", "N -2.93 -1.51 -0.82", "N -2.96 6.10 -0.79", "N -3.09 0.92 -2.32", "N -0.75 -3.30 -2.29", "Si 4.16 3.08 -2.20", "Si 2.64 0.91 -3.74", "N 1.23 -1.94 -3.73", "N -2.92 -1.50 -3.73", "N 3.39 -2.88 -2.25", "N -0.49 1.91 -3.77", "Si -3.68 4.69 -1.05", "Si -1.18 3.50 -3.71", "N -0.72 -0.51 -5.19", "Si 0.28 5.67 -2.19"]}, "run_times": ["the ground state of a slab in VASP, in PBEsol and then r²SCAN and then HSE06, with its answer to a field (143 atoms): 1,209 s on 16 vCPUs (AMD EPYC).", "a core hole of a slab in VASP, in PBEsol and then r²SCAN and then HSE06, 11 runs (143 atoms): 582 to 1,189 s each on 16 vCPUs (AMD EPYC, Intel Xeon)."]}